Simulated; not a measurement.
{"formula": "HfO2", "space_group": "P2_1/c", "property": "a dopant's or impurity's charge states, levels and formation energy", "of": {"defect": "F on O's site", "site": ["O", "4e", 0.4299, 0.1661, 0.6561]}, "series": ["Guests on O's site in HfO2 (P2_1/c)", "F on O's site in different crystals"], "results": {"r²SCAN": {"method": {"name": "r²SCAN supercell at one k-point, searched from several starting structures in PBEsol, corrected for its size, and set against HSE06's band edges, with the energies of the states that are stable or nearly so from a larger supercell of 144 atoms", "program": "VASP 6.6.1 for the supercells and the alignment of the band edges, and our DFT code for the host's permittivities, gap in HSE06 and competing phases, with our own scripts for the search, the relaxations and the size correction", "known_error": "As it's run here, 16 levels of single donors were 0.12 eV from measured ones on average, or 39% of their mean depth. It gave no value for 4 more, which may be the harder ones. The tests of the method as it's run here weren't blind: the calculation, and our rules for which values count, were refined after results on those cases had been seen, though nothing was fitted to them. With earlier builds and no larger supercell, a blind test missed our pass mark on 20 donors, whose depths were 0.15 eV from measured ones on average (75% of the mean depth). Formation energies were checked only for 8 interstitial 3d metals in Si, and were 0.43 eV (16%) from measured ones on average, and mostly too low.", "formation_energies": "They are VASP's, all lowered by 0.09 eV, which is our DFT code's difference from it on single points at a charge of +1, each with its own elements. That is because VASP's PAW files here are lighter."}, "values": {"host_band_gap_in_HSE06_eV": 5.68, "stable_charges": null, "transition_levels": [{"charges": "+1/0", "above_valence_band_eV": null, "below_conduction_band_eV": null}, {"charges": "0/-1", "above_valence_band_eV": null, "below_conduction_band_eV": null}], "formation_energy_with_fermi_level_at_valence_band_top_eV": {"+1": -4.24, "0": null, "-1": 6.6}, "formation_energy_with_fermi_level_in_mid_gap_eV": -1.4, "growth_for_these_energies": {"favours_the_defect": "most", "chemical_potentials_from_elements_at_0_K_eV": {"F": -5.08, "O": -5.67}, "in_equilibrium_with": ["solid Hf₆O (structure by analogy)", "solid HfF₄ from the Materials Project"]}, "unpaired_electrons": {"+1": 0, "0": 1, "-1": 0}}, "bader_charges": {"method": "Bader's partition of r²SCAN's density in our DFT code, on VASP's structures and spins, in units of e. They are usually much smaller than formal charges.", "by_the_cell's_charge": {"+1": {"guest": -0.8, "atom_that_it_replaces": -1.34, "nearest_neighbours": [{"element": "Hf", "count": 3, "mean_charge": 2.74, "in_the_perfect_crystal": 2.73}, {"element": "O", "count": 2, "mean_charge": -1.36, "in_the_perfect_crystal": -1.36}]}, "−1": {"guest": -0.81, "atom_that_it_replaces": -1.34, "nearest_neighbours": [{"element": "Hf", "count": 3, "mean_charge": 2.59, "in_the_perfect_crystal": 2.73}, {"element": "O", "count": 1, "mean_charge": -1.35, "in_the_perfect_crystal": -1.34}]}}}, "second_code": {"method": "Our DFT code repeated the stable states in r²SCAN as single points on VASP's structures and spins, with its own PAW files and its own energies of the elements. It then searched each for a lower electronic state, with the spin free and the atoms held. The structures, the band edges, any change in a larger supercell and any hydrogen-like estimate are taken from the first calculation, so those aren't checked. For a localised carrier only the closed shell at its structure was repeated, since its energy is taken from that.", "formation_energy_from_the_elements_in_mid_gap": {"VASP_eV": -0.72, "dft_eV": -0.81, "difference_as_percent": -12.4}, "search_by_charge": {"+1": "It found no state more than 0.05 eV lower.", "−1": "It found no state more than 0.05 eV lower."}}}, "HSE06": {"method": {"name": "HSE06 supercell at one k-point, with the atoms relaxed from where r²SCAN left them after a search in PBEsol, and corrected for its size, with r²SCAN's changes of energy in a larger supercell of 144 atoms", "program": "Our DFT code, after the semilocal runs in VASP 6.6.1, with our own scripts for the search, the relaxations and the size correction", "known_error": "As it's run here, 19 levels of single donors were 0.10 eV from measured ones on average, or 32% of their mean depth. It gave no value for 1 more, which may be the harder ones. The tests of the method as it's run here weren't blind: the calculation, and our rules for which values count, were refined after results on those cases had been seen, though nothing was fitted to them. With an earlier build of VASP, no larger supercell and the atoms held, a blind test missed our pass mark on 20 donors, whose depths were 0.13 eV from measured ones on average (59% of the mean depth)."}, "values": {"host_band_gap_eV": 5.72, "stable_charges": [1, 0, -1], "transition_levels": [{"charges": "+1/0", "above_valence_band_eV": 5.52, "below_conduction_band_eV": 0.2}, {"charges": "0/-1", "above_valence_band_eV": 5.64, "below_conduction_band_eV": 0.08}], "capture_of_a_carrier": {"charge_before": 0, "captures": "hole", "zero_phonon_line_eV": 5.52, "relaxation_energy_eV": 0.99, "mean_phonon_energy_meV": 64, "huang_rhys_factor": 15.5, "classical_barrier_to_nonradiative_capture_eV": 5.19, "emission_peak_if_radiative_eV": 4.53, "emission_width_at_300_K_eV": 0.65}}}, "DD-RSH-CAM": {"method": {"name": "DD-RSH-CAM supercell at one k-point, with the atoms relaxed from where r²SCAN left them after a search in PBEsol, and corrected for its size, with r²SCAN's changes of energy in a larger supercell of 144 atoms", "program": "Our DFT code, after the semilocal runs in VASP 6.6.1, with our own scripts for the search, the relaxations and the size correction", "known_error": "As it's run here, 20 levels of single donors were 0.15 eV from measured ones on average, or 50% of their mean depth, and mostly too deep. The tests of the method as it's run here weren't blind: the calculation, and our rules for which values count, were refined after results on those cases had been seen, though nothing was fitted to them. With an earlier build of VASP, no larger supercell and the atoms held, a blind test missed our pass mark on 17 donors, whose depths were 0.19 eV from measured ones on average (79% of the mean depth)."}, "values": {"host_band_gap_eV": 6.84, "stable_charges": [1, 0, -1], "transition_levels": [{"charges": "+1/0", "above_valence_band_eV": 6.31, "below_conduction_band_eV": 0.54}, {"charges": "0/-1", "above_valence_band_eV": 6.4, "below_conduction_band_eV": 0.44}], "capture_of_a_carrier": {"charge_before": 0, "captures": "hole", "zero_phonon_line_eV": 6.31, "relaxation_energy_eV": 1.09, "mean_phonon_energy_meV": 66, "huang_rhys_factor": 16.6, "classical_barrier_to_nonradiative_capture_eV": 6.22, "emission_peak_if_radiative_eV": 5.21, "emission_width_at_300_K_eV": 0.68}}}}, "agreement": "The functionals HSE06 and DD-RSH-CAM agree that this defect can turn positive (a donor level) or negative (an acceptor level), and that it is stable at a charge of +1, 0 and −1. A level counts here however deep it is, and needn't dope the crystal. The defect has no settled list of charges in r²SCAN. Of the levels that can be compared, (+1/0) differs most: HSE06 and DD-RSH-CAM put it 97% and 92% of the way up their gaps, and differ by 5% of the gap. Levels that aren't settled in r²SCAN are left out of this comparison, and may differ more. These results aren't independent: the hybrids start from r²SCAN's structures and spins, or from each other's, and try no other charge, and r²SCAN takes HSE06's band edges.", "formation_energy_from_the_elements_in_mid_gap": {"about": "The guest comes from its element at 0 K, and any atom that it replaces returns to its own, so no compound limits their chemical potentials. The Fermi level is in the middle of HSE06's gap, and each method has its own lowest charge there. The elements have r²SCAN's structures and magnetic orders in each method, but for weak moments and moves worth under 0.05 eV, and any change that r²SCAN found in a larger supercell is added in each. Unless it's noted otherwise, the r²SCAN and rev-vdW-DF2 values are VASP's, shifted by our DFT code's difference from it on single points in r²SCAN. The HSE06 value comes from the same code and supercells as its levels, with no dispersion forces. The rev-vdW-DF2 value comes from single points in VASP on r²SCAN's structures and spins, at each charge within 0.5 eV of the lowest in r²SCAN. HSE06's and rev-vdW-DF2's formation energies haven't been checked against measurements.", "r²SCAN": {"program": "VASP, shifted towards our DFT code", "charge": 1, "energy_eV": -0.81}, "HSE06": {"program": "our DFT code", "charge": 1, "energy_eV": -0.87, "by_charge_with_fermi_level_at_valence_band_top_eV": {"+1": -3.73, "0": 1.79, "−1": 7.44}}, "rev-vdW-DF2": {"program": "VASP, shifted towards our DFT code", "charge": 1, "energy_eV": -0.59}, "agreement": {"on_the_sign": "they agree", "spread_eV": 0.28, "spread_as_percent_of_the_mean_size": 37}}, "explaining_quantities": {"about": "These are for the first supercell, and the charges that came out stable, except those whose energy is only an estimate. Each functional relaxes from the last one's structure, and stops once it's predicted to gain under 8 meV more (16 in r²SCAN, after its first step), so distances may be a few hundredths of an Å off its own minimum, or still the last one's. One k-point can split bonds that should be equal, by as much as 6% for a soft centre in a narrow gap, and so a splitting of that size doesn't show a real distortion. A guest's move off its site may be false too. Orbitals are Kohn–Sham ones at the supercell's one k-point, which misses the band edges, and count from that functional's own valence-band top with no correction for the cell's charge, so they aren't transition levels. The nearest atoms needn't all be bonded.", "host_band_edges_on_r²SCAN's_structure_with_the_mean_potentials_aligned": {"r²SCAN": {"valence_band_top_eV": 0.0, "conduction_band_bottom_eV": 4.55}, "HSE06": {"valence_band_top_eV": -0.7, "conduction_band_bottom_eV": 4.98}}, "host_static_permittivity_in_r²SCAN_principal_values": [14.6, 18.2, 20.1], "r²SCAN": {"moments_and_shares": "within VASP's atomic spheres", "nearest_atoms_of_the_replaced_atom_Å": {"Hf": [2.04, 2.05, 2.13], "O": [2.53]}, "by_charge": {"+1": {"is_settled": false, "no_atom_moved_in_this_functional": true, "nearest_atoms_Å": {"Hf": [2.15, 2.19, 2.28], "O": [2.48, 2.54]}, "guest_off_its_site_Å": 0.06, "largest_move_of_a_host_atom_Å": 0.15, "the_cell's_moment_μB": 0, "highest_filled_orbital": {"eV": -0.12, "percent_on_the_guest": 0}, "lowest_empty_orbital": {"eV": 4.81, "percent_on_the_guest": 0}}, "0": {"is_settled": false, "nearest_atoms_Å": {"Hf": [2.18, 2.2, 2.26], "O": [2.48, 2.54, 2.7]}, "guest_off_its_site_Å": 0.06, "largest_move_of_a_host_atom_Å": 0.2, "percent_of_the_trapped_carrier_on_the_guest": 0}, "-1": {"is_settled": false, "nearest_atoms_Å": {"Hf": [2.11, 2.17, 2.29], "O": [2.47, 2.58]}, "guest_off_its_site_Å": 0.2, "largest_move_of_a_host_atom_Å": 0.3, "the_cell's_moment_μB": 0, "highest_filled_orbital": {"eV": 4.36, "percent_on_the_guest": 1}, "lowest_empty_orbital": {"eV": 4.81, "percent_on_the_guest": 0}}}}, "HSE06": {"moments_and_shares": "Hirshfeld's and Voronoi's, in our DFT code", "nearest_atoms_of_the_replaced_atom_Å": {"Hf": [2.04, 2.05, 2.13], "O": [2.53]}, "by_charge": {"+1": {"no_atom_moved_in_this_functional": true, "nearest_atoms_Å": {"Hf": [2.15, 2.19, 2.28], "O": [2.47, 2.54]}, "guest_off_its_site_Å": 0.06, "largest_move_of_a_host_atom_Å": 0.15, "the_cell's_moment_μB": 0, "highest_filled_orbital": {"eV": -0.1, "percent_on_the_guest": 0}, "lowest_empty_orbital": {"eV": 5.99, "percent_on_the_guest": 1}}, "0": {"nearest_atoms_Å": {"Hf": [2.18, 2.21, 2.26], "O": [2.49, 2.53, 2.7]}, "guest_off_its_site_Å": 0.06, "largest_move_of_a_host_atom_Å": 0.22, "the_cell's_moment_μB": 1, "moment_on_the_guest_μB": 0.01, "highest_filled_orbital": {"eV": 4.77, "percent_on_the_guest": 1}, "lowest_empty_orbital": {"eV": 5.96, "percent_on_the_guest": 1}}, "-1": {"nearest_atoms_Å": {"Hf": [2.11, 2.17, 2.29], "O": [2.46, 2.61, 2.64]}, "guest_off_its_site_Å": 0.27, "largest_move_of_a_host_atom_Å": 0.34, "the_cell's_moment_μB": 0, "highest_filled_orbital": {"eV": 4.79, "percent_on_the_guest": 5}, "lowest_empty_orbital": {"eV": 5.98, "percent_on_the_guest": 0}}}}, "DD-RSH-CAM": {"moments_and_shares": "Hirshfeld's and Voronoi's, in our DFT code", "nearest_atoms_of_the_replaced_atom_Å": {"Hf": [2.04, 2.05, 2.13], "O": [2.52, 2.56]}, "by_charge": {"+1": {"nearest_atoms_Å": {"Hf": [2.14, 2.18, 2.27], "O": [2.47, 2.53]}, "guest_off_its_site_Å": 0.07, "largest_move_of_a_host_atom_Å": 0.14, "the_cell's_moment_μB": 0, "highest_filled_orbital": {"eV": -0.11, "percent_on_the_guest": 0}, "lowest_empty_orbital": {"eV": 7.11, "percent_on_the_guest": 1}}, "0": {"nearest_atoms_Å": {"Hf": [2.18, 2.21, 2.25], "O": [2.47, 2.52, 2.7]}, "guest_off_its_site_Å": 0.06, "largest_move_of_a_host_atom_Å": 0.22, "the_cell's_moment_μB": 1, "moment_on_the_guest_μB": 0.01, "highest_filled_orbital": {"eV": 5.15, "percent_on_the_guest": 1}, "lowest_empty_orbital": {"eV": 7.07, "percent_on_the_guest": 1}}, "-1": {"nearest_atoms_Å": {"Hf": [2.12, 2.17, 2.29], "O": [2.47, 2.61, 2.61, 2.64]}, "guest_off_its_site_Å": 0.32, "largest_move_of_a_host_atom_Å": 0.33, "the_cell's_moment_μB": 0, "highest_filled_orbital": {"eV": 5.22, "percent_on_the_guest": 5}, "lowest_empty_orbital": {"eV": 7.1, "percent_on_the_guest": 0}}}}}, "structure": {"host": {"relaxed_in": "r²SCAN", "relaxed_by": "our DFT code", "cell": {"a": 5.113, "b": 5.182, "c": 5.295, "beta": 99.47}, "sites": [["Hf", "4e", 0.2237, 0.0419, 0.2917], ["O", "4e", 0.052, 0.7423, 0.5215], ["O", "4e", 0.4299, 0.1661, 0.6561]], "starting_structure": "a measured one from the Crystallography Open Database"}, "defect_in_r²SCAN": {"supercell_vectors_Å": [[5.978, -5.182, -5.23], [5.978, 5.182, -5.23], [3.385, 0.0, 10.441]], "the_16_nearest_atoms_from_the_guest_by_charge_Å": {"+1, not settled": [["Hf", 1.79, -1.16, 0.26], ["Hf", -1.3, 1.6, 0.74], ["Hf", -0.82, -0.71, -2.01], ["O", -2.25, 0.46, -0.93], ["O", 0.93, -1.73, -1.61], ["O", -0.48, 0.82, 2.54], ["O", 0.49, 2.55, 0.93], ["O", 0.37, 0.83, -2.62], ["O", 0.51, -2.57, 0.96], ["O", 2.32, 0.35, 1.64], ["O", 2.75, 0.44, -0.96], ["O", -1.84, -2.19, -0.73], ["O", -2.81, 0.38, 1.66], ["O", -1.89, 3.0, -0.71], ["Hf", -3.44, -1.11, 0.25], ["Hf", 1.24, 1.91, 2.85]], "0, not settled": [["Hf", -1.27, 1.62, 0.71], ["Hf", 1.84, -1.19, 0.21], ["Hf", -0.8, -0.67, -2.0], ["O", -2.24, 0.5, -0.95], ["O", 0.96, -1.69, -1.63], ["O", -0.45, 0.86, 2.52], ["O", 0.47, -2.52, 1.0], ["O", 0.53, 2.56, 0.9], ["O", 0.39, 0.87, -2.62], ["O", 2.36, 0.38, 1.65], ["O", -1.82, -2.16, -0.74], ["O", 2.78, 0.49, -0.97], ["O", -2.78, 0.42, 1.64], ["Hf", -3.42, -1.07, 0.24], ["O", -1.87, 3.03, -0.74], ["O", -2.3, -2.1, 1.88]], "-1, not settled": [["Hf", 1.68, -1.24, 0.33], ["Hf", -1.45, 1.36, 0.88], ["Hf", -0.94, -0.79, -1.93], ["O", 0.8, -1.78, -1.51], ["O", -2.39, 0.37, -0.91], ["O", 0.25, 0.75, -2.57], ["O", 0.38, 2.46, 1.03], ["O", 2.21, 0.27, 1.72], ["O", 2.64, 0.35, -0.89], ["O", 0.4, -2.66, 1.03], ["O", -0.63, 0.82, 2.69], ["O", -1.91, -2.28, -0.68], ["Hf", 1.96, 1.85, -2.28], ["O", -2.02, 2.89, -0.64], ["Hf", 1.11, 1.85, 2.91], ["Hf", -3.45, -1.13, 0.37]]}}}, "notes": {"on all the methods": ["Charges from +1 to −1 were calculated, in a supercell of 72 atoms whose images lie 9.5 Å apart. There, at one mean-value k-point, away from Γ, VASP relaxed 59 defect structures with PBEsol, and then, with r²SCAN, the best at each charge that the defect held. A relaxation stops, often at its first step in the second functional, once it is predicted to gain under 4 meV more in the first or 8 meV in the second (16 after its first step), and that gain is counted. One that runs out of steps may have up to 50 meV left. The size correction (after Kumagai and Oba) uses a static permittivity of 15 to 20 by axis. Of the structures in PBEsol, 16 began from random distortions on the reported site, at charges of +1 and −1, and twelve of these came to no usable end. Where PBEsol left other forms near the best there, the lowest few were relaxed in r²SCAN too. That stage found no clearly lower state that is counted. Each of two sites of O had its own search through the charges. The numbers here are for the site O2, on which the defect costs least in r²SCAN, to within 0.05 eV, at a charge of 0.", "The levels on the other site are only for information, and are from r²SCAN's energies in the first supercell, counted from HSE06's valence-band top. On O1 it costs 0.48 eV more in mid-gap, and has (+1/0) at 5.32 eV; (0/−1) at 5.34 eV; (−1/−2) at 5.38 eV; (−2/−3) at 5.67 eV.", "Only the nearest neighbours are listed, so longer bonds may be left out.", "An element's sites are numbered in the order in which the structure lists them.", "Every value leaves out spin–orbit coupling, which in r²SCAN hardly changes the host's gap.", "The host was relaxed with its symmetry kept. On a coarser k-mesh that both codes took, VASP's gap with the supercell's PAW files differs from our DFT code's in HSE06 by −0.087 eV (−1.5%), and in DD-RSH-CAM by −0.165 eV (−2.4%). The conduction-band bottom is set by our DFT code's gap, so depths below it from VASP's cells would change by as much against VASP's own.", "DD-RSH-CAM's share of exact exchange comes from the electronic permittivity in r²SCAN, and wasn't made self-consistent. Fitted to the screening in the random-phase approximation on r²SCAN's bands, its inverse range is 1.51 Å⁻¹.", "The search can still miss a lower structure. In 91 settled defects of a random sample, twelve further random starting structures at each charge that they held lowered the least energy at some Fermi level by over 0.1 eV in 11, in r²SCAN's first supercell. The median of those falls was 0.4 eV (17% of the gap), and the largest 1.9 eV. Counting unstable charges too, 27 of 424 states fell by over 0.1 eV. This record's values include no such further random structures.", "To scale any error here, 0.1 eV is 1.8% of this crystal's gap in HSE06. The tests and other runs of ours that the methods' notes cite mostly used earlier builds of the programs."], "on r²SCAN": ["Aligned by the mean electrostatic potential, HSE06's valence-band top lies 0.70 eV below r²SCAN's, and its conduction-band bottom 0.43 eV above r²SCAN's, whose gap is 4.55 eV with the supercell's settings. Unless it is said below, a deep level stays put while those edges move, so its depth changes by that edge's shift.", "With r²SCAN, VASP also relaxed the states that are stable or nearly so in a larger supercell, of 144 atoms whose images lie 12.4 Å apart, and corrected them likewise. That changed their energies by 0.00 eV at +1, 0.00 eV at 0 with the electron trapped and −0.02 eV at −1. The results include those changes, while the structures and the relaxation that follows a capture are the first cell's. Any other charge takes the change of the nearest one that was repeated without a trapped carrier. Counting from the valence-band top, the first cell alone gave (+1/0) at 5.24 eV; (0/−1) unsettled at 5.62 eV. Not all of that is settled.", "The charges' crossing (+1/−1) lies 5.42 eV above the valence-band top.", "At a charge of +1, it has 3 Hf at 2.15 to 2.28 Å and 2 O at 2.48 to 2.54 Å, where O had 3 Hf at 2.04 to 2.14 Å and 2 O at 2.53 to 2.57 Å. At a charge of −1, it has 3 Hf at 2.11 to 2.29 Å and 1 O at 2.47 Å, where O had 3 Hf at 2.04 to 2.14 Å and 1 O at 2.57 Å. At a charge of 0 the defect has the localised electron. It is shared by two Hf, which close from 3.36 to 3.23 Å and hold 38% and 16% of its orbital.", "The following capture's numbers are only for information, and aren't settled, since the energy of one of its two charges isn't. At a charge of 0 the defect can capture a hole from the valence-band top, which frees 5.24 eV. The atoms then move, by 2.0 amu^½ Å in mass-weighted distance, and give 0.83 eV to phonons, so the emission peaks at 4.41 eV. Of that relaxation, 0.32 eV is the correction for the cell's size, mostly for the ions' polarisation beyond it. The motion and its forces are only those within the cell. By the forces that set off that motion, the phonons' mean energy is 66 meV, and so the Huang–Rhys factor is 13. That makes the band 0.55 eV wide at half its height in the cold, and 0.60 eV at 300 K. The two states' parabolas cross 5.8 eV up, which is the classical barrier to capture without light. Any error in HSE06's gap passes into these energies.", "At a charge of 0 the electron is loosely trapped. In our tests such ones came out up to 1.1 eV deeper than in HSE06, so that charge's energy and levels aren't settled.", "These numbers aren't settled, and are only for information. The charges that came out stable are +1, 0 and −1. With the Fermi level at the valence-band top, the formation energy came out at 1.00 eV at a charge of 0. A localised carrier's energy is from an orbital of the distorted cell without it, and moves with its band edge from r²SCAN to HSE06. Counted from the valence-band top, the runs put the level (+1/0) at 5.24 eV and the level (0/−1) at 5.61 eV.", "F₂ and O₂ are taken as no richer than at 1000 K and 1 bar, and all else is at 0 K. With the Fermi level less than 4.24 eV above the valence-band top its energy is below zero, so it would form until it had pushed the Fermi level back.", "HSE06 often makes so wide a gap too narrow, by a few tenths of an eV or, in the widest, by over 2 eV, so levels may lie further from one edge or both than is given, and one just inside the true gap may be missed. The edges' error also passes into the formation energies of charged states, and of those with a shallow or localised carrier.", "The chemical potentials rest on energies at 0 K in r²SCAN, by our DFT code, of the elements, the host and any competing phases, each relaxed within its symmetry and searched for lower magnetic states in small cells. Those phases were picked from lists of known and predicted crystals by earlier calculations and learned potentials' estimates, so one may have been missed. Unmeasured cells that seem to be only the host with a little of the guest weren't counted.", "The potentials depend on a compound of which our lists have no measured structure. If it isn't really so stable, the defect would usually cost less.", "Between the charges +1 and −1 this F's Bader charge changes by only 0.01 e, so the carriers that make that difference probably lie mostly on the host's atoms."], "on HSE06": ["Our DFT code then relaxed the perfect cell and four of the defect's structures in HSE06, on the same lattice. The perfect cell's atoms hardly moved. The valence-band top and the gap of 5.72 eV are HSE06's by our DFT code for the crystal's own cell, whose atoms were relaxed likewise, but on a k-mesh and with its symmetry kept. That widened the gap by 0.04 eV.", "At each structure's end our DFT code searched for a lower electronic state, with the net spin free. The atoms were held in that search, so it can miss a state that is lower only once they have moved. For the states that count it found none more than 0.03 eV lower.", "With r²SCAN, VASP also relaxed the states that are stable or nearly so in a larger supercell, of 144 atoms whose images lie 12.4 Å apart, and corrected them likewise. That changed their energies by 0.00 eV at +1, 0.00 eV at 0 and −0.02 eV at −1. HSE06 wasn't run in that cell, and its energies at those charges are given the same changes. Any other charge takes the change of the nearest one that was repeated without a trapped carrier. Where its own electron is spread and not trapped, that state takes the change of the one without it.", "As the Fermi level rises through the gap, the defect's charge goes from +1 to 0, then −1. (+1/0) lies 5.52 eV above the valence-band top and 0.20 eV below the conduction-band bottom. (0/−1) lies 5.64 eV above the valence-band top and 0.08 eV below the conduction-band bottom.", "Counting from the valence-band top, the study from r²SCAN's energies, in HSE06's gap of 5.68 eV on r²SCAN's structure, has (+1/0) at 5.24 eV; (0/−1) unsettled at 5.61 eV. That study's energy at a charge of 0 isn't plain r²SCAN's, whose self-interaction tends to spread a carrier. The trapped electron's energy is taken from its orbital, as calculated in the same structure without that carrier. Not all of that study's levels are settled.", "At a charge of +1, it has 3 Hf at 2.15 to 2.28 Å and 2 O at 2.47 to 2.54 Å, where O had 3 Hf at 2.04 to 2.14 Å and 2 O at 2.53 to 2.57 Å. At a charge of 0, with one unpaired electron and 49% of the atoms' spin on two Hf, it has 3 Hf at 2.18 to 2.26 Å and 2 O at 2.49 to 2.53 Å, where O had 3 Hf at 2.04 to 2.14 Å and 2 O at 2.53 to 2.57 Å. At a charge of −1, it has 3 Hf at 2.11 to 2.29 Å and 1 O at 2.46 Å, where O had 3 Hf at 2.04 to 2.14 Å and 1 O at 2.57 Å, and lies 0.3 Å off the site.", "The defect's own relaxation in HSE06 gained 0.00 eV at +1, 0.01 eV at 0 and 0.06 eV at −1. With self-interaction taken out, the study in r²SCAN traps an electron 0.44 eV from the conduction-band bottom, at a charge of 0. Methods can differ by half an eV or more on such a carrier, even on one structure.", "At a charge of 0 the defect can capture a hole from the valence-band top, which frees 5.52 eV. The atoms then move, by 2.4 amu^½ Å in mass-weighted distance, and give 0.99 eV to phonons, so the emission peaks at 4.53 eV. Of that relaxation, 0.28 eV is the correction for the cell's size, mostly for the ions' polarisation beyond it. The motion and its forces are only those within the cell. By the forces that set off that motion, the phonons' mean energy is 64 meV, and so the Huang–Rhys factor is 15. That makes the band 0.59 eV wide at half its height in the cold, and 0.65 eV at 300 K. The two states' parabolas cross 5.2 eV up, which is the classical barrier to capture without light. Any error in HSE06's gap passes into these energies. Stiff modes rule the phonons' mean energy, so the Huang–Rhys factor is a lower bound. This hybrid's light, as it's calculated here, wasn't checked against measurement.", "The charge 0 is stable by only 0.06 eV, which is within this method's error, so it may not be stable at all. The level (0/−1) lies so near the conduction-band bottom that the charge −1 may not be stable. HSE06 often makes so wide a gap too narrow, by a few tenths of an eV or, in the widest, by over 2 eV, so levels may lie further from one edge or both than is given, and one just inside the true gap may be missed."], "on DD-RSH-CAM": ["Our DFT code then relaxed the perfect cell and four of the defect's structures in DD-RSH-CAM, on the same lattice. The perfect cell's atoms moved by up to 0.02 Å, which gained 0.04 eV, and the defect's structures were given the same moves beforehand. The valence-band top and the gap of 6.84 eV are DD-RSH-CAM's by our DFT code for the crystal's own cell, whose atoms were relaxed likewise, but on a k-mesh and with its symmetry kept. That widened the gap by 0.09 eV. DD-RSH-CAM's share of exact exchange falls from 100% at short range to 22% at long range, which is the inverse of the crystal's electronic permittivity, and is half way between at 0.3 Å. Where a band edge is made of d levels whose shell isn't full, DD-RSH-CAM's gap can be far too wide: by 1 to 3 eV in the monoxides from MnO to NiO (Liu et al., 2020, J. Phys.: Condens. Matter 32, 015502). In our tests it is 0.7 eV too wide in TiO₂, whose shell is empty, and in LiCoO₂, whose cobalt has no moment, it is 6.5 eV where HSE06 gives 4.2.", "At each structure's end our DFT code searched for a lower electronic state, with the net spin free. The atoms were held in that search, so it can miss a state that is lower only once they have moved. For the states that count it found none more than 0.03 eV lower.", "With r²SCAN, VASP also relaxed the states that are stable or nearly so in a larger supercell, of 144 atoms whose images lie 12.4 Å apart, and corrected them likewise. That changed their energies by 0.00 eV at +1, 0.00 eV at 0 and −0.02 eV at −1. DD-RSH-CAM wasn't run in that cell, and its energies at those charges are given the same changes. Any other charge takes the change of the nearest one that was repeated without a trapped carrier. Where its own electron is spread and not trapped, that state takes the change of the one without it.", "As the Fermi level rises through the gap, the defect's charge goes from +1 to 0, then −1. (+1/0) lies 6.31 eV above the valence-band top and 0.54 eV below the conduction-band bottom. (0/−1) lies 6.40 eV above the valence-band top and 0.44 eV below the conduction-band bottom.", "Counting from the valence-band top, the study from r²SCAN's energies, in HSE06's gap of 5.7 eV, has (+1/0) at 5.24 eV; (0/−1) unsettled at 5.61 eV. That puts (+1/0) 0.44 eV below HSE06's conduction-band bottom. That study's energy at a charge of 0 isn't plain r²SCAN's, whose self-interaction tends to spread a carrier. The trapped electron's energy is taken from its orbital, as calculated in the same structure without that carrier. Not all of that study's levels are settled.", "At a charge of +1, it has 3 Hf at 2.14 to 2.27 Å and 2 O at 2.47 to 2.53 Å, where O had 3 Hf at 2.04 to 2.13 Å and 2 O at 2.52 to 2.56 Å. At a charge of 0, with one unpaired electron and 50% of the atoms' spin on two Hf, it has 3 Hf at 2.18 to 2.25 Å and 2 O at 2.47 to 2.52 Å, where O had 3 Hf at 2.04 to 2.13 Å and 2 O at 2.52 to 2.56 Å. At a charge of −1, it has 3 Hf at 2.12 to 2.29 Å and 1 O at 2.47 Å, where O had 3 Hf at 2.04 to 2.13 Å and 1 O at 2.56 Å, and lies 0.3 Å off the site.", "The defect's own relaxation in DD-RSH-CAM gained 0.01 eV at +1, 0.02 eV at 0 and 0.08 eV at −1. With self-interaction taken out, the study in r²SCAN traps an electron 0.44 eV from the conduction-band bottom, at a charge of 0. Methods can differ by half an eV or more on such a carrier, even on one structure.", "At a charge of 0 the defect can capture a hole from the valence-band top, which frees 6.31 eV. The atoms then move, by 2.4 amu^½ Å in mass-weighted distance, and give 1.09 eV to phonons, so the emission peaks at 5.21 eV. Of that relaxation, 0.29 eV is the correction for the cell's size, mostly for the ions' polarisation beyond it. The motion and its forces are only those within the cell. By the forces that set off that motion, the phonons' mean energy is 66 meV, and so the Huang–Rhys factor is 17. That makes the band 0.63 eV wide at half its height in the cold, and 0.68 eV at 300 K. The two states' parabolas cross 6.2 eV up, which is the classical barrier to capture without light. Any error in DD-RSH-CAM's gap passes into these energies. Stiff modes rule the phonons' mean energy, so the Huang–Rhys factor is a lower bound. This hybrid's light, as it's calculated here, wasn't checked against measurement.", "The charge 0 is stable by only 0.05 eV, which is within this method's error, so it may not be stable at all."]}, "run_times": ["HSE06 single point, with a search for lower states, in our DFT code, 2 runs (72 atoms): 14 to 23 s each on one H200.", "HSE06 relaxation, with a search for lower states, in our DFT code (72 atoms): 16 s on one H100.", "HSE06 band edges of the host in our DFT code (12 atoms): 18 s on 16 vCPUs (AMD EPYC).", "HSE06 relaxation of the host's own cell in our DFT code (12 atoms): 77 s on 8 vCPUs (AMD EPYC).", "HSE06 band edges of the host in our DFT code (12 atoms): 34 s on 8 vCPUs (AMD EPYC).", "HSE06 relaxation, with a search for lower states, in our DFT code, 4 runs (72 atoms): 23 to 45 s each on one H200.", "DD-RSH-CAM single point, with a search for lower states, in our DFT code (72 atoms): 29 s on one H100.", "DD-RSH-CAM relaxation, with a search for lower states, in our DFT code, 4 runs (72 atoms): 31 to 79 s each on one H200.", "DD-RSH-CAM band edges of the host in our DFT code (12 atoms): 44 s on 16 vCPUs (AMD EPYC).", "DD-RSH-CAM relaxation of the host's own cell in our DFT code (12 atoms): 110 s on 8 vCPUs (AMD EPYC).", "DD-RSH-CAM band edges of the host in our DFT code (12 atoms): 155 s on 8 vCPUs (Intel Xeon).", "DD-RSH-CAM relaxation, with a search for lower states, in our DFT code (72 atoms): 44 s on one H100.", "DD-RSH-CAM single point, with a search for lower states, in our DFT code (72 atoms): 22 s on one H200.", "HSE06 single point of a reference in our DFT code, 2 runs (2 atoms): 5 to 10 s each on 8 vCPUs (AMD EPYC).", "r²SCAN single point, with a search for lower states, in our DFT code, 4 runs (72 atoms): 41 to 206 s each on 8 vCPUs (AMD EPYC).", "r²SCAN single point of a reference in our DFT code, 2 runs (2 atoms): 5 to 12 s each on 8 vCPUs (AMD EPYC)."]}